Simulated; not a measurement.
{"formula": "La2PdPt3Ga4", "space_group": "P-4m2", "property": "optical response and colour of a metal", "method": {"name": "r²SCAN", "program": "dft", "known_error": "In our tests on 21 metals, its reflectance near 633 nm missed the measured one by 4 percentage points in the median, but by 19 to 28 in copper, TiN and AuAl₂, and in an earlier test by 38 in VN."}, "notes": ["The spectrum is that of independent particles, without local fields or spin–orbit coupling. The free electrons' damping isn't calculated, but taken as 0.1 eV. The transitions between bands are smeared by 0.1 eV, and their lifetimes, which would smooth peaks and dips, are left out.", "A reflectance is a flat surface's at normal incidence, and the colour is that of its mirror reflection in daylight. They and ε are means over polarisations. The film is free-standing and has that mean ε, and the sunlight is AM1.5G. The sphere is far smaller than the wavelength, and a value for a range is a mean over photon energy.", "r²SCAN misplaces the f levels of La, so the transitions from or to them are unreliable.", "The lowest plasmon is taken as the first energy at which ε₁ rises through zero with an ε₂ under 2, or under 5 if that zero is sharp. The strongest peak of energy loss can lie far higher. Over 8 eV ε₁ often grazes zero, so the plasmon can be many eV wide, and another zero could have counted. Its energy hasn't been tested against measurement."], "values": {"unscreened_plasma_energy_of_free_electrons_eV": 4.19, "least_unscreened_plasma_energy_over_polarisations_eV": 2.53, "polarisation_of_plasmon_and_onset": "across c", "lowest_plasmon_eV": 13.39, "interband_onset_eV": null, "reflectance_percent": {"450 nm": 46, "550 nm": 51, "633 nm": 60, "650 nm": 61}, "permittivity_at_633_nm": {"ε1": -6.6, "ε2": 13}, "interband_ε2": {"0.5 eV": 78, "0.75 eV": 55, "1 eV": 46, "1.25 eV": 24, "1.5 eV": 16, "2 eV": 12, "3 eV": 7.8, "5 eV": 7.1}, "plasmonic_quality_−ε1/ε2_at_633_nm": 0.51, "colour_CIELAB": {"L*": 77, "a*": 3, "b*": 7, "C*": 8}, "sunlight_absorbed_by_an_opaque_piece_percent": 37, "daylight_through_a_10_nm_film_percent": 35, "width_of_hyperbolic_range_eV": 0.0, "absorption_of_a_small_sphere_in_water_um2_per_um3": {"400 to 700 nm": 24, "700 to 1350 nm": 5.8}, "mean_interband_ε2_from_800_to_2500_nm": 42}, "structure": {"cell": {"a": 4.384, "c": 10.168}, "sites": [["La", "2g", 0, 0.5, 0.2536], ["Pd", "1a", 0, 0, 0], ["Pt", "1b", 0.5, 0.5, 0], ["Pt", "2g", 0, 0.5, 0.6304], ["Ga", "1c", 0.5, 0.5, 0.5], ["Ga", "1d", 0, 0, 0.5], ["Ga", "2g", 0, 0.5, 0.8754]], "relaxed_in": "r²SCAN", "starting_structure": "a calculated one from the Alexandria database"}, "ground_state": {"method": "r²SCAN", "program": "dft", "energy_above_hull_meV_per_atom": 0, "magnetic_order": "none"}, "notes_on_the_results": {"notes": ["The free electrons' plasma energy is 4.19 eV (4.8 across c and 2.5 along c). The plasmon is given for light polarised across c, where the crystal conducts best. That polarisation's ε₁ first rises through zero at 3.14 eV, but with an ε₂ of 8.5 that is too damped to count as a plasmon. The lowest zero that is sharp, or has little loss, is the plasmon at 13.39 eV.", "For light polarised across c, the ε₂ of the transitions between bands is already over 1 at 0.3 eV, the lowest energy that is looked at, so no onset is given. A clear window, in which it stays under 1 just above the plasmon, is looked for only where the plasmon lies under 5 eV.", "At 633 nm, by axis, ε is −4.8 + 14i across c and −10 + 9.9i along c. Depending on the polarisation, it reflects 56% across c and 68% along c, a contrast of 12 points.", "The absorption of a small sphere of it in water has no strong, clear peak between 0.5 and 5 eV, but rises to 63 μm² per μm³ by 5 eV. The sphere's plasmon needs ε₁ near −3.5 and a small ε₂.", "From 5.92 eV to 6.54 eV, ε₁ is negative for one polarisation and positive for another, and that is the widest of several such stretches. But to count as hyperbolic it has to be larger in size than ε₂ in both, and no such range is 0.05 eV wide. Within that stretch it comes nearest at 6.12 eV, where ε is 0.55 + 5.7i across c and −1.8 + 5.6i along c."]}, "run_times": {"this_property": ["r²SCAN single point with independent-particle optics (10 atoms, 294 k-points, 147-point k-mesh for the optics, 179 bands, k·p interpolation between the k-points): 2.4 min on 4 vCPUs (AMD EPYC)."]}}